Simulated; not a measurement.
{"material": "amorphous Zr₀.₆Y₀.₄O₁.₈ on GaN", "family": "amorphous insulators on GaN and silicon carbide", "design": {"channel": "GaN", "host": "Zr", "guest": "Y", "share": 0.4, "nitrogen": 0}, "what": "one periodic stack of amorphous Zr₀.₆Y₀.₄O₁.₈ and GaN(0001), with two interfaces", "formula": "Ga120Y14Zr21H18N120O72", "method": "Quenched from the melt with the learned potential PET-MAD, and partly relaxed in r²SCAN with the channel's inner planes held. The barriers use this stack's line-up, HSE06 edges for the channel, and dielectric-dependent PBE0 edges for the vibrating glass. The channel is two mirrored halves, whose backs are capped with hydrogen and face each other across a gap.", "check_against_measurements": {"summary": "Barriers for holes were compared with 18 photoemission values from three groups, mostly of simple oxides on GaN. A change of insulator within one group's values was 0.63 eV off, against 1.03 eV for predicting no change, but among the metal oxides alone it was hardly better than predicting no change. Barriers for electrons failed the same check (1.6 eV off, no better than no change), and oxynitrides, the interface's own dipole and the other properties are unchecked.", "properties": {"barrier for holes": {"bar": "missed, with an error in a change of 0.63 eV, where 0.5 was allowed and predicting no change gives 1.03", "least_change_taken_as_resolved": "0.65 eV"}}, "failed": {"barrier for electrons": "an error in a change of 1.63 eV, against a bar of 0.50 and 1.60 for predicting no change"}}, "caveats": ["The hybrid's gaps of these glasses can miss those of real films by about 2 eV either way. Silica's is 9.9 eV against a measured 8.9 (Afanas'ev and Stesmans, 2000), and MgO's barriers on GaN are 2.3 eV for holes and 0.1 for electrons, against a measured 1.2 and 2.8 (Supardan and colleagues, 2019)."], "caution": "Some of these results are doubtful; see the notes after them.", "against_photoemission": "This very pair wasn't compared. In the check's ZrO₂ on GaN, the insulator's conduction edge over the channel's valence edge is 0.32 eV below one group's measured value, and the barrier for holes is 0.75 eV above one group's measured value. This design may miss by another amount.", "quench_ps": 13.8, "barriers_ev": {"electrons": 0.979, "holes": 1.556}, "r2scan_gap_at_one_k_point_ev": 2.421, "largest_force_left_ev_angstrom": 0.086, "structure_from_learned_potential": {"lattice_angstrom": [[9.567, 5.524, 0.0], [-9.567, 5.524, 0.0], [0.0, 0.0, 44.961]], "sites_fractional": [["Ga", 0.9978, 0.5048, 0.623], ["Ga", 0.1713, 0.8389, 0.6249], ["Ga", 0.0002, 0.9992, 0.6251], ["Ga", 0.1678, 0.3385, 0.6242], ["Ga", 0.3361, 0.6702, 0.6244], ["Ga", 0.3374, 0.174, 0.6266], ["Ga", 0.4965, 0.5043, 0.6239], ["Ga", 0.6692, 0.8331, 0.6261], ["Ga", 0.5064, 0.0028, 0.624], ["Ga", 0.6658, 0.3398, 0.6252], ["Ga", 0.8353, 0.6681, 0.622], ["Ga", 0.8317, 0.1634, 0.6198], ["N", 0.1685, 0.6708, 0.6106], ["N", 0.3391, 0.007, 0.611], ["N", 0.1676, 0.17, 0.6115], ["N", 0.3306, 0.5032, 0.6092], ["N", 0.5041, 0.8344, 0.61], ["N", 0.498, 0.3371, 0.6099], ["N", 0.6655, 0.6679, 0.6099], ["N", 0.8342, 0.9961, 0.6092], ["N", 0.6672, 0.1724, 0.6098], ["N", 0.8313, 0.5003, 0.6087], ["N", 0.0055, 0.8365, 0.6094], ["N", 0.9999, 0.3357, 0.6095], ["Ga", 0.1673, 0.6677, 0.5667], ["Ga", 0.3341, 0.0014, 0.5671], ["Ga", 0.1671, 0.167, 0.5673], ["Ga", 0.3331, 0.5005, 0.5662], ["Ga", 0.5009, 0.8331, 0.5666], ["Ga", 0.4994, 0.3336, 0.5668], ["Ga", 0.6659, 0.6669, 0.5666], ["Ga", 0.8333, 0.9978, 0.5661], ["Ga", 0.6659, 0.1678, 0.5662], ["Ga", 0.8325, 0.4994, 0.5659], ["Ga", 0.0014, 0.8341, 0.5664], ["Ga", 0.0009, 0.3343, 0.5661], ["N", 0.0, 0.5, 0.552], ["N", 0.1667, 0.8333, 0.552], ["N", 0.0, 0.0, 0.552], ["N", 0.1667, 0.3333, 0.552], ["N", 0.3333, 0.6667, 0.552], ["N", 0.3333, 0.1667, 0.552], ["N", 0.5, 0.5, 0.552], ["N", 0.6667, 0.8333, 0.552], ["N", 0.5, 0.0, 0.552], ["N", 0.6667, 0.3333, 0.552], ["N", 0.8333, 0.6667, 0.552], ["N", 0.8333, 0.1667, 0.552], ["Ga", 0.0, 0.5, 0.5085], ["Ga", 0.1667, 0.8333, 0.5085], ["Ga", 0.0, 0.0, 0.5085], ["Ga", 0.1667, 0.3333, 0.5085], ["Ga", 0.3333, 0.6667, 0.5085], ["Ga", 0.3333, 0.1667, 0.5085], ["Ga", 0.5, 0.5, 0.5085], ["Ga", 0.6667, 0.8333, 0.5085], ["Ga", 0.5, 0.0, 0.5085], ["Ga", 0.6667, 0.3333, 0.5085], ["Ga", 0.8333, 0.6667, 0.5085], ["Ga", 0.8333, 0.1667, 0.5085], ["N", 0.1667, 0.6667, 0.4943], ["N", 0.3333, 1.0, 0.4943], ["N", 0.1667, 0.1667, 0.4943], ["N", 0.3333, 0.5, 0.4943], ["N", 0.5, 0.8333, 0.4943], ["N", 0.5, 0.3333, 0.4943], ["N", 0.6667, 0.6667, 0.4943], ["N", 0.8333, 1.0, 0.4943], ["N", 0.6667, 0.1667, 0.4943], ["N", 0.8333, 0.5, 0.4943], ["N", 0.0, 0.8333, 0.4943], ["N", 1.0, 0.3333, 0.4943], ["Ga", 0.1667, 0.6667, 0.4508], ["Ga", 0.3333, 1.0, 0.4508], ["Ga", 0.1667, 0.1667, 0.4508], ["Ga", 0.3333, 0.5, 0.4508], ["Ga", 0.5, 0.8333, 0.4508], ["Ga", 0.5, 0.3333, 0.4508], ["Ga", 0.6667, 0.6667, 0.4508], ["Ga", 0.8333, 1.0, 0.4508], ["Ga", 0.6667, 0.1667, 0.4508], ["Ga", 0.8333, 0.5, 0.4508], ["Ga", 0.0, 0.8333, 0.4508], ["Ga", 1.0, 0.3333, 0.4508], ["N", 0.0, 0.5, 0.4365], ["N", 0.1667, 0.8333, 0.4365], ["N", 0.0, 0.0, 0.4365], ["N", 0.1667, 0.3333, 0.4365], ["N", 0.3333, 0.6667, 0.4365], ["N", 0.3333, 0.1667, 0.4365], ["N", 0.5, 0.5, 0.4365], ["N", 0.6667, 0.8333, 0.4365], ["N", 0.5, 0.0, 0.4365], ["N", 0.6667, 0.3333, 0.4365], ["N", 0.8333, 0.6667, 0.4365], ["N", 0.8333, 0.1667, 0.4365], ["Ga", 0.0, 0.5, 0.393], ["Ga", 0.1667, 0.8333, 0.393], ["Ga", 0.0, 0.0, 0.393], ["Ga", 0.1667, 0.3333, 0.393], ["Ga", 0.3333, 0.6667, 0.393], ["Ga", 0.3333, 0.1667, 0.393], ["Ga", 0.5, 0.5, 0.393], ["Ga", 0.6667, 0.8333, 0.393], ["Ga", 0.5, 0.0, 0.393], ["Ga", 0.6667, 0.3333, 0.393], ["Ga", 0.8333, 0.6667, 0.393], ["Ga", 0.8333, 0.1667, 0.393], ["N", 0.1667, 0.6667, 0.3787], ["N", 0.3333, 1.0, 0.3787], ["N", 0.1667, 0.1667, 0.3787], ["N", 0.3333, 0.5, 0.3787], ["N", 0.5, 0.8333, 0.3787], ["N", 0.5, 0.3333, 0.3787], ["N", 0.6667, 0.6667, 0.3787], ["N", 0.8333, 1.0, 0.3787], ["N", 0.6667, 0.1667, 0.3787], ["N", 0.8333, 0.5, 0.3787], ["N", 0.0, 0.8333, 0.3787], ["N", 1.0, 0.3333, 0.3787], ["H", 0.3333, 1.0, 0.3561], ["H", 0.1667, 0.1667, 0.3561], ["H", 0.3333, 0.5, 0.3561], ["H", 0.5, 0.8333, 0.3561], ["H", 0.6667, 0.6667, 0.3561], ["H", 0.6667, 0.1667, 0.3561], ["H", 0.8333, 0.5, 0.3561], ["H", 0.0, 0.8333, 0.3561], ["H", 1.0, 0.3333, 0.3561], ["Ga", 0.0039, 0.502, 0.0008], ["Ga", 0.168, 0.832, 0.9993], ["Ga", 0.0041, 0.9978, 0.0013], ["Ga", 0.1696, 0.3366, 0.0052], ["Ga", 0.3391, 0.672, 0.0007], ["Ga", 0.3342, 0.1676, 0.9987], ["Ga", 0.5005, 0.5045, 0.9979], ["Ga", 0.6695, 0.8343, 0.002], ["Ga", 0.5048, 0.0013, 0.9995], ["Ga", 0.6704, 0.3331, 0.9987], ["Ga", 0.8372, 0.6655, 0.9995], ["Ga", 0.8432, 0.1636, 0.999], ["N", 0.1711, 0.6684, 0.0142], ["N", 0.3362, 0.0006, 0.013], ["N", 0.1699, 0.166, 0.0152], ["N", 0.3398, 0.5068, 0.0153], ["N", 0.5042, 0.8369, 0.0151], ["N", 0.5026, 0.3358, 0.0124], ["N", 0.6699, 0.6659, 0.0135], ["N", 0.8376, 0.9985, 0.0151], ["N", 0.6731, 0.1666, 0.0127], ["N", 0.8343, 0.4993, 0.0142], ["N", 0.0029, 0.8307, 0.0147], ["N", 0.9992, 0.3345, 0.0156], ["Ga", 0.1672, 0.6669, 0.0577], ["Ga", 0.3337, 0.0002, 0.057], ["Ga", 0.1674, 0.1657, 0.0583], ["Ga", 0.3357, 0.5021, 0.0583], ["Ga", 0.5004, 0.834, 0.0581], ["Ga", 0.5004, 0.3339, 0.0566], ["Ga", 0.6671, 0.6659, 0.0572], ["Ga", 0.8341, 0.0004, 0.0581], ["Ga", 0.6678, 0.1668, 0.0569], ["Ga", 0.8332, 0.4999, 0.0575], ["Ga", 0.0002, 0.8324, 0.0578], ["Ga", 0.9987, 0.3334, 0.0584], ["N", 0.0, 0.5, 0.072], ["N", 0.1667, 0.8333, 0.072], ["N", 0.0, 0.0, 0.072], ["N", 0.1667, 0.3333, 0.072], ["N", 0.3333, 0.6667, 0.072], ["N", 0.3333, 0.1667, 0.072], ["N", 0.5, 0.5, 0.072], ["N", 0.6667, 0.8333, 0.072], ["N", 0.5, 0.0, 0.072], ["N", 0.6667, 0.3333, 0.072], ["N", 0.8333, 0.6667, 0.072], ["N", 0.8333, 0.1667, 0.072], ["Ga", 0.0, 0.5, 0.1155], ["Ga", 0.1667, 0.8333, 0.1155], ["Ga", 0.0, 0.0, 0.1155], ["Ga", 0.1667, 0.3333, 0.1155], ["Ga", 0.3333, 0.6667, 0.1155], ["Ga", 0.3333, 0.1667, 0.1155], ["Ga", 0.5, 0.5, 0.1155], ["Ga", 0.6667, 0.8333, 0.1155], ["Ga", 0.5, 0.0, 0.1155], ["Ga", 0.6667, 0.3333, 0.1155], ["Ga", 0.8333, 0.6667, 0.1155], ["Ga", 0.8333, 0.1667, 0.1155], ["N", 0.1667, 0.6667, 0.1298], ["N", 0.3333, 1.0, 0.1298], ["N", 0.1667, 0.1667, 0.1298], ["N", 0.3333, 0.5, 0.1298], ["N", 0.5, 0.8333, 0.1298], ["N", 0.5, 0.3333, 0.1298], ["N", 0.6667, 0.6667, 0.1298], ["N", 0.8333, 1.0, 0.1298], ["N", 0.6667, 0.1667, 0.1298], ["N", 0.8333, 0.5, 0.1298], ["N", 0.0, 0.8333, 0.1298], ["N", 1.0, 0.3333, 0.1298], ["Ga", 0.1667, 0.6667, 0.1733], ["Ga", 0.3333, 1.0, 0.1733], ["Ga", 0.1667, 0.1667, 0.1733], ["Ga", 0.3333, 0.5, 0.1733], ["Ga", 0.5, 0.8333, 0.1733], ["Ga", 0.5, 0.3333, 0.1733], ["Ga", 0.6667, 0.6667, 0.1733], ["Ga", 0.8333, 1.0, 0.1733], ["Ga", 0.6667, 0.1667, 0.1733], ["Ga", 0.8333, 0.5, 0.1733], ["Ga", 0.0, 0.8333, 0.1733], ["Ga", 1.0, 0.3333, 0.1733], ["N", 0.0, 0.5, 0.1875], ["N", 0.1667, 0.8333, 0.1875], ["N", 0.0, 0.0, 0.1875], ["N", 0.1667, 0.3333, 0.1875], ["N", 0.3333, 0.6667, 0.1875], ["N", 0.3333, 0.1667, 0.1875], ["N", 0.5, 0.5, 0.1875], ["N", 0.6667, 0.8333, 0.1875], ["N", 0.5, 0.0, 0.1875], ["N", 0.6667, 0.3333, 0.1875], ["N", 0.8333, 0.6667, 0.1875], ["N", 0.8333, 0.1667, 0.1875], ["Ga", 0.0, 0.5, 0.2311], ["Ga", 0.1667, 0.8333, 0.2311], ["Ga", 0.0, 0.0, 0.2311], ["Ga", 0.1667, 0.3333, 0.2311], ["Ga", 0.3333, 0.6667, 0.2311], ["Ga", 0.3333, 0.1667, 0.2311], ["Ga", 0.5, 0.5, 0.2311], ["Ga", 0.6667, 0.8333, 0.2311], ["Ga", 0.5, 0.0, 0.2311], ["Ga", 0.6667, 0.3333, 0.2311], ["Ga", 0.8333, 0.6667, 0.2311], ["Ga", 0.8333, 0.1667, 0.2311], ["N", 0.1667, 0.6667, 0.2453], ["N", 0.3333, 1.0, 0.2453], ["N", 0.1667, 0.1667, 0.2453], ["N", 0.3333, 0.5, 0.2453], ["N", 0.5, 0.8333, 0.2453], ["N", 0.5, 0.3333, 0.2453], ["N", 0.6667, 0.6667, 0.2453], ["N", 0.8333, 1.0, 0.2453], ["N", 0.6667, 0.1667, 0.2453], ["N", 0.8333, 0.5, 0.2453], ["N", 0.0, 0.8333, 0.2453], ["N", 1.0, 0.3333, 0.2453], ["H", 0.3333, 1.0, 0.268], ["H", 0.1667, 0.1667, 0.268], ["H", 0.3333, 0.5, 0.268], ["H", 0.5, 0.8333, 0.268], ["H", 0.6667, 0.6667, 0.268], ["H", 0.6667, 0.1667, 0.268], ["H", 0.8333, 0.5, 0.268], ["H", 0.0, 0.8333, 0.268], ["H", 1.0, 0.3333, 0.268], ["O", 0.1611, 0.8196, 0.9576], ["Y", 0.5472, 0.635, 0.876], ["O", 0.6487, 0.6214, 0.8363], ["Y", 0.8343, 0.8459, 0.9336], ["O", 0.606, 0.7652, 0.7938], ["O", 0.6748, 0.328, 0.9571], ["O", 0.9999, 0.8432, 0.7156], ["Y", 0.3227, 0.2894, 0.7582], ["O", 0.9931, 0.2324, 0.847], ["O", 0.1444, 0.7405, 0.787], ["Zr", 0.3604, 0.8541, 0.6912], ["O", 0.8058, 0.5589, 0.8018], ["O", 0.129, 0.1444, 0.7875], ["O", 0.4992, 0.9843, 0.9575], ["O", 0.387, 0.668, 0.9], ["O", 0.5019, 0.2826, 0.73], ["O", 0.9104, 0.7492, 0.9016], ["Zr", 0.0682, 0.2723, 0.8034], ["O", 0.4617, 0.5038, 0.6644], ["Zr", 0.4905, 0.0957, 0.749], ["Y", 0.0971, 0.7309, 0.739], ["Y", 0.2471, 0.9581, 0.8074], ["O", 0.6932, 0.8434, 0.6681], ["O", 0.8131, 0.9459, 0.7208], ["O", 0.5311, 0.9837, 0.6644], ["Zr", 0.9998, 0.5842, 0.8127], ["O", 0.1318, 0.5839, 0.8511], ["Zr", 0.9894, 0.4005, 0.8732], ["Zr", 0.4504, 0.5526, 0.8087], ["O", 0.9664, 0.8673, 0.7734], ["Y", 0.5131, 0.3525, 0.9327], ["Y", 0.8505, 0.3159, 0.9362], ["O", 0.6375, 0.3534, 0.665], ["O", 0.8076, 0.2105, 0.7135], ["O", 0.3559, 0.1185, 0.7754], ["Zr", 0.0025, 0.6688, 0.9314], ["Y", 0.6906, 0.462, 0.7556], ["O", 0.2559, 0.6822, 0.7183], ["O", 0.6056, 0.4704, 0.886], ["O", 0.8775, 0.162, 0.9585], ["O", 0.8342, 0.1455, 0.6608], ["O", 0.2102, 0.8706, 0.6662], ["Zr", 0.9827, 0.0236, 0.7499], ["O", 0.6822, 0.858, 0.8989], ["O", 0.9138, 0.5209, 0.7459], ["O", 0.9981, 0.5142, 0.9597], ["Zr", 0.2766, 0.5171, 0.6972], ["O", 0.3339, 0.1859, 0.6689], ["O", 0.923, 0.1655, 0.7698], ["O", 0.0757, 0.4009, 0.7202], ["Zr", 0.5208, 0.8386, 0.9334], ["O", 0.6796, 0.0173, 0.841], ["Zr", 0.032, 0.8862, 0.8695], ["O", 0.4579, 0.9269, 0.8994], ["O", 0.6814, 0.5766, 0.7149], ["O", 0.0113, 0.7665, 0.8346], ["O", 0.3334, 0.1637, 0.9572], ["Zr", 0.3056, 0.7609, 0.871], ["O", 0.5204, 0.4524, 0.784], ["O", 0.6903, 0.2568, 0.7628], ["Y", 0.289, 0.4959, 0.9337], ["O", 0.8841, 0.9193, 0.8455], ["Zr", 0.7022, 0.0104, 0.6934], ["O", 0.2061, 0.0467, 0.851], ["O", 0.4852, 0.5086, 0.9565], ["O", 0.0078, 0.9898, 0.9605], ["O", 0.4346, 0.7113, 0.8398], ["Zr", 0.896, 0.3273, 0.7512], ["Zr", 0.6832, 0.4561, 0.8445], ["O", 0.5362, 0.9666, 0.7207], ["O", 0.26, 0.4273, 0.79], ["O", 0.5357, 0.2618, 0.8414], ["O", 0.2911, 0.9557, 0.7213], ["Y", 0.819, 0.774, 0.8081], ["O", 0.0082, 0.9823, 0.6659], ["O", 0.7892, 0.1967, 0.8892], ["O", 0.9333, 0.4994, 0.9037], ["O", 0.3083, 0.3254, 0.9103], ["O", 0.1546, 0.133, 0.7257], ["O", 0.1703, 0.3477, 0.9656], ["O", 0.3628, 0.693, 0.959], ["Zr", 0.1726, 0.0181, 0.6909], ["O", 0.154, 0.3651, 0.6658], ["O", 0.3854, 0.4469, 0.847], ["O", 0.6656, 0.8389, 0.9606], ["Y", 0.3522, 0.2562, 0.8681], ["O", 0.174, 0.8143, 0.8952], ["Zr", 0.962, 0.3291, 0.6819], ["Zr", 0.5209, 0.396, 0.6903], ["Y", 0.5678, 0.1112, 0.8691], ["O", 0.458, 0.9563, 0.7831], ["O", 0.8532, 0.6758, 0.9579], ["Y", 0.3314, 0.9908, 0.9311], ["O", 0.8508, 0.4321, 0.8462], ["O", 0.8396, 0.678, 0.6618], ["O", 0.9814, 0.0275, 0.8979], ["O", 0.3426, 0.6817, 0.6659], ["O", 0.9745, 0.4908, 0.6636], ["O", 0.3853, 0.9217, 0.8414], ["O", 0.3723, 0.4412, 0.7201], ["Y", 0.0948, 0.1807, 0.9351], ["Zr", 0.8107, 0.7697, 0.6939], ["O", 0.997, 0.4129, 0.7935], ["Zr", 0.5358, 0.8838, 0.8128], ["Zr", 0.8392, 0.046, 0.8705], ["O", 0.0695, 0.3555, 0.9088], ["O", 0.4497, 0.1709, 0.9]]}, "structure_after_r2scan": {"lattice_angstrom": [[9.567, 5.524, 0.0], [-9.567, 5.524, 0.0], [0.0, 0.0, 44.961]], "sites_fractional": [["Ga", 0.9974, 0.5043, 0.623], ["Ga", 0.1707, 0.8377, 0.6246], ["Ga", 0.0002, 0.9983, 0.6252], ["Ga", 0.1673, 0.3377, 0.6242], ["Ga", 0.3358, 0.6689, 0.624], ["Ga", 0.3363, 0.1723, 0.6265], ["Ga", 0.4961, 0.5029, 0.6241], ["Ga", 0.6687, 0.832, 0.626], ["Ga", 0.5061, 0.0017, 0.6234], ["Ga", 0.6652, 0.3386, 0.6253], ["Ga", 0.835, 0.6674, 0.6221], ["Ga", 0.8317, 0.1627, 0.6197], ["N", 0.1684, 0.6701, 0.6104], ["N", 0.3387, 0.006, 0.6109], ["N", 0.1671, 0.1691, 0.6115], ["N", 0.3305, 0.502, 0.6092], ["N", 0.504, 0.8332, 0.6098], ["N", 0.4974, 0.3361, 0.61], ["N", 0.6653, 0.6669, 0.61], ["N", 0.8341, 0.9952, 0.6093], ["N", 0.6674, 0.1718, 0.6097], ["N", 0.8308, 0.4996, 0.6088], ["N", 0.005, 0.8358, 0.6095], ["N", 0.9998, 0.3352, 0.6094], ["Ga", 0.1672, 0.6676, 0.5666], ["Ga", 0.3341, 0.0014, 0.567], ["Ga", 0.167, 0.1669, 0.5673], ["Ga", 0.333, 0.5003, 0.5662], ["Ga", 0.5011, 0.8331, 0.5665], ["Ga", 0.4993, 0.3334, 0.5668], ["Ga", 0.666, 0.6669, 0.5666], ["Ga", 0.8333, 0.9977, 0.5661], ["Ga", 0.6659, 0.1679, 0.5662], ["Ga", 0.8324, 0.4994, 0.566], ["Ga", 0.0012, 0.834, 0.5664], ["Ga", 0.0009, 0.3343, 0.5661], ["N", 0.0, 0.5, 0.552], ["N", 0.1667, 0.8333, 0.552], ["N", 0.0, 0.0, 0.552], ["N", 0.1667, 0.3333, 0.552], ["N", 0.3333, 0.6667, 0.552], ["N", 0.3333, 0.1667, 0.552], ["N", 0.5, 0.5, 0.552], ["N", 0.6667, 0.8333, 0.552], ["N", 0.5, 0.0, 0.552], ["N", 0.6667, 0.3333, 0.552], ["N", 0.8333, 0.6667, 0.552], ["N", 0.8333, 0.1667, 0.552], ["Ga", 0.0, 0.5, 0.5085], ["Ga", 0.1667, 0.8333, 0.5085], ["Ga", 0.0, 0.0, 0.5085], ["Ga", 0.1667, 0.3333, 0.5085], ["Ga", 0.3333, 0.6667, 0.5085], ["Ga", 0.3333, 0.1667, 0.5085], ["Ga", 0.5, 0.5, 0.5085], ["Ga", 0.6667, 0.8333, 0.5085], ["Ga", 0.5, 0.0, 0.5085], ["Ga", 0.6667, 0.3333, 0.5085], ["Ga", 0.8333, 0.6667, 0.5085], ["Ga", 0.8333, 0.1667, 0.5085], ["N", 0.1667, 0.6667, 0.4943], ["N", 0.3333, 1.0, 0.4943], ["N", 0.1667, 0.1667, 0.4943], ["N", 0.3333, 0.5, 0.4943], ["N", 0.5, 0.8333, 0.4943], ["N", 0.5, 0.3333, 0.4943], ["N", 0.6667, 0.6667, 0.4943], ["N", 0.8333, 1.0, 0.4943], ["N", 0.6667, 0.1667, 0.4943], ["N", 0.8333, 0.5, 0.4943], ["N", 0.0, 0.8333, 0.4943], ["N", 1.0, 0.3333, 0.4943], ["Ga", 0.1667, 0.6667, 0.4508], ["Ga", 0.3333, 1.0, 0.4508], ["Ga", 0.1667, 0.1667, 0.4508], ["Ga", 0.3333, 0.5, 0.4508], ["Ga", 0.5, 0.8333, 0.4508], ["Ga", 0.5, 0.3333, 0.4508], ["Ga", 0.6667, 0.6667, 0.4508], ["Ga", 0.8333, 1.0, 0.4508], ["Ga", 0.6667, 0.1667, 0.4508], ["Ga", 0.8333, 0.5, 0.4508], ["Ga", 0.0, 0.8333, 0.4508], ["Ga", 1.0, 0.3333, 0.4508], ["N", 0.0, 0.5, 0.4365], ["N", 0.1667, 0.8333, 0.4365], ["N", 0.0, 0.0, 0.4365], ["N", 0.1667, 0.3333, 0.4365], ["N", 0.3333, 0.6667, 0.4365], ["N", 0.3333, 0.1667, 0.4365], ["N", 0.5, 0.5, 0.4365], ["N", 0.6667, 0.8333, 0.4365], ["N", 0.5, 0.0, 0.4365], ["N", 0.6667, 0.3333, 0.4365], ["N", 0.8333, 0.6667, 0.4365], ["N", 0.8333, 0.1667, 0.4365], ["Ga", 0.0, 0.5, 0.393], ["Ga", 0.1667, 0.8333, 0.393], ["Ga", 0.0, 0.0, 0.393], ["Ga", 0.1667, 0.3333, 0.393], ["Ga", 0.3333, 0.6667, 0.393], ["Ga", 0.3333, 0.1667, 0.393], ["Ga", 0.5, 0.5, 0.393], ["Ga", 0.6667, 0.8333, 0.393], ["Ga", 0.5, 0.0, 0.393], ["Ga", 0.6667, 0.3333, 0.393], ["Ga", 0.8333, 0.6667, 0.393], ["Ga", 0.8333, 0.1667, 0.393], ["N", 0.1667, 0.6667, 0.3787], ["N", 0.3333, 1.0, 0.3787], ["N", 0.1667, 0.1667, 0.3787], ["N", 0.3333, 0.5, 0.3787], ["N", 0.5, 0.8333, 0.3787], ["N", 0.5, 0.3333, 0.3787], ["N", 0.6667, 0.6667, 0.3787], ["N", 0.8333, 1.0, 0.3787], ["N", 0.6667, 0.1667, 0.3787], ["N", 0.8333, 0.5, 0.3787], ["N", 0.0, 0.8333, 0.3787], ["N", 1.0, 0.3333, 0.3787], ["H", 0.3333, 1.0, 0.3561], ["H", 0.1667, 0.1667, 0.3561], ["H", 0.3333, 0.5, 0.3561], ["H", 0.5, 0.8333, 0.3561], ["H", 0.6667, 0.6667, 0.3561], ["H", 0.6667, 0.1667, 0.3561], ["H", 0.8333, 0.5, 0.3561], ["H", 0.0, 0.8333, 0.3561], ["H", 1.0, 0.3333, 0.3561], ["Ga", 0.9996, 0.4991, 0.0003], ["Ga", 0.1633, 0.8287, 0.9992], ["Ga", 0.0003, 0.9956, 0.0009], ["Ga", 0.166, 0.3332, 0.0052], ["Ga", 0.3349, 0.6693, 0.0007], ["Ga", 0.3308, 0.1647, 0.9989], ["Ga", 0.4965, 0.5024, 0.9974], ["Ga", 0.665, 0.8328, 0.0018], ["Ga", 0.5003, 0.9986, 0.999], ["Ga", 0.6657, 0.3317, 0.9986], ["Ga", 0.8333, 0.6636, 0.9998], ["Ga", 0.839, 0.1619, 0.999], ["N", 0.1667, 0.6655, 0.0141], ["N", 0.3323, 0.9973, 0.013], ["N", 0.1662, 0.1628, 0.0152], ["N", 0.336, 0.5041, 0.0152], ["N", 0.5, 0.8348, 0.015], ["N", 0.4989, 0.3343, 0.0125], ["N", 0.6658, 0.6644, 0.0133], ["N", 0.834, 0.9967, 0.0149], ["N", 0.6688, 0.1646, 0.0125], ["N", 0.8311, 0.4972, 0.0141], ["N", 0.9996, 0.8291, 0.0146], ["N", 0.9961, 0.3325, 0.0154], ["Ga", 0.1666, 0.6666, 0.0576], ["Ga", 0.3332, 0.9995, 0.057], ["Ga", 0.1669, 0.1652, 0.0582], ["Ga", 0.3352, 0.5017, 0.0581], ["Ga", 0.4999, 0.8339, 0.058], ["Ga", 0.4999, 0.3339, 0.0566], ["Ga", 0.6664, 0.6657, 0.0572], ["Ga", 0.8337, 0.0002, 0.058], ["Ga", 0.6672, 0.1665, 0.0567], ["Ga", 0.8327, 0.4995, 0.0574], ["Ga", 0.0, 0.8326, 0.0577], ["Ga", 0.9983, 0.3333, 0.0583], ["N", 0.0, 0.5, 0.072], ["N", 0.1667, 0.8333, 0.072], ["N", 0.0, 0.0, 0.072], ["N", 0.1667, 0.3333, 0.072], ["N", 0.3333, 0.6667, 0.072], ["N", 0.3333, 0.1667, 0.072], ["N", 0.5, 0.5, 0.072], ["N", 0.6667, 0.8333, 0.072], ["N", 0.5, 0.0, 0.072], ["N", 0.6667, 0.3333, 0.072], ["N", 0.8333, 0.6667, 0.072], ["N", 0.8333, 0.1667, 0.072], ["Ga", 0.0, 0.5, 0.1155], ["Ga", 0.1667, 0.8333, 0.1155], ["Ga", 0.0, 0.0, 0.1155], ["Ga", 0.1667, 0.3333, 0.1155], ["Ga", 0.3333, 0.6667, 0.1155], ["Ga", 0.3333, 0.1667, 0.1155], ["Ga", 0.5, 0.5, 0.1155], ["Ga", 0.6667, 0.8333, 0.1155], ["Ga", 0.5, 0.0, 0.1155], ["Ga", 0.6667, 0.3333, 0.1155], ["Ga", 0.8333, 0.6667, 0.1155], ["Ga", 0.8333, 0.1667, 0.1155], ["N", 0.1667, 0.6667, 0.1298], ["N", 0.3333, 1.0, 0.1298], ["N", 0.1667, 0.1667, 0.1298], ["N", 0.3333, 0.5, 0.1298], ["N", 0.5, 0.8333, 0.1298], ["N", 0.5, 0.3333, 0.1298], ["N", 0.6667, 0.6667, 0.1298], ["N", 0.8333, 1.0, 0.1298], ["N", 0.6667, 0.1667, 0.1298], ["N", 0.8333, 0.5, 0.1298], ["N", 0.0, 0.8333, 0.1298], ["N", 1.0, 0.3333, 0.1298], ["Ga", 0.1667, 0.6667, 0.1733], ["Ga", 0.3333, 1.0, 0.1733], ["Ga", 0.1667, 0.1667, 0.1733], ["Ga", 0.3333, 0.5, 0.1733], ["Ga", 0.5, 0.8333, 0.1733], ["Ga", 0.5, 0.3333, 0.1733], ["Ga", 0.6667, 0.6667, 0.1733], ["Ga", 0.8333, 1.0, 0.1733], ["Ga", 0.6667, 0.1667, 0.1733], ["Ga", 0.8333, 0.5, 0.1733], ["Ga", 0.0, 0.8333, 0.1733], ["Ga", 1.0, 0.3333, 0.1733], ["N", 0.0, 0.5, 0.1875], ["N", 0.1667, 0.8333, 0.1875], ["N", 0.0, 0.0, 0.1875], ["N", 0.1667, 0.3333, 0.1875], ["N", 0.3333, 0.6667, 0.1875], ["N", 0.3333, 0.1667, 0.1875], ["N", 0.5, 0.5, 0.1875], ["N", 0.6667, 0.8333, 0.1875], ["N", 0.5, 0.0, 0.1875], ["N", 0.6667, 0.3333, 0.1875], ["N", 0.8333, 0.6667, 0.1875], ["N", 0.8333, 0.1667, 0.1875], ["Ga", 0.0, 0.5, 0.2311], ["Ga", 0.1667, 0.8333, 0.2311], ["Ga", 0.0, 0.0, 0.2311], ["Ga", 0.1667, 0.3333, 0.2311], ["Ga", 0.3333, 0.6667, 0.2311], ["Ga", 0.3333, 0.1667, 0.2311], ["Ga", 0.5, 0.5, 0.2311], ["Ga", 0.6667, 0.8333, 0.2311], ["Ga", 0.5, 0.0, 0.2311], ["Ga", 0.6667, 0.3333, 0.2311], ["Ga", 0.8333, 0.6667, 0.2311], ["Ga", 0.8333, 0.1667, 0.2311], ["N", 0.1667, 0.6667, 0.2453], ["N", 0.3333, 1.0, 0.2453], ["N", 0.1667, 0.1667, 0.2453], ["N", 0.3333, 0.5, 0.2453], ["N", 0.5, 0.8333, 0.2453], ["N", 0.5, 0.3333, 0.2453], ["N", 0.6667, 0.6667, 0.2453], ["N", 0.8333, 1.0, 0.2453], ["N", 0.6667, 0.1667, 0.2453], ["N", 0.8333, 0.5, 0.2453], ["N", 0.0, 0.8333, 0.2453], ["N", 1.0, 0.3333, 0.2453], ["H", 0.3333, 1.0, 0.268], ["H", 0.1667, 0.1667, 0.268], ["H", 0.3333, 0.5, 0.268], ["H", 0.5, 0.8333, 0.268], ["H", 0.6667, 0.6667, 0.268], ["H", 0.6667, 0.1667, 0.268], ["H", 0.8333, 0.5, 0.268], ["H", 0.0, 0.8333, 0.268], ["H", 1.0, 0.3333, 0.268], ["O", 0.1506, 0.8123, 0.9576], ["Y", 0.5271, 0.6231, 0.8759], ["O", 0.6321, 0.6107, 0.8366], ["Y", 0.8199, 0.8367, 0.9339], ["O", 0.592, 0.7533, 0.7943], ["O", 0.6649, 0.3262, 0.9571], ["O", 0.997, 0.8404, 0.7175], ["Y", 0.3223, 0.2822, 0.7584], ["O", 0.9805, 0.2248, 0.847], ["O", 0.1297, 0.738, 0.7867], ["Zr", 0.3611, 0.8509, 0.6903], ["O", 0.7942, 0.5528, 0.8012], ["O", 0.1341, 0.1396, 0.7904], ["O", 0.4892, 0.9784, 0.9571], ["O", 0.3688, 0.6586, 0.8999], ["O", 0.4985, 0.2783, 0.7301], ["O", 0.8909, 0.7355, 0.902], ["Zr", 0.0672, 0.2699, 0.8042], ["O", 0.4617, 0.5001, 0.6645], ["Zr", 0.4869, 0.0866, 0.7487], ["Y", 0.0993, 0.723, 0.7386], ["Y", 0.1814, 0.9601, 0.8046], ["O", 0.6934, 0.8397, 0.6681], ["O", 0.8112, 0.9405, 0.7209], ["O", 0.5318, 0.9823, 0.6636], ["Zr", 0.9889, 0.5801, 0.8125], ["O", 0.1148, 0.5769, 0.8508], ["Zr", 0.972, 0.3926, 0.8728], ["Zr", 0.4383, 0.5442, 0.8083], ["O", 0.9683, 0.8757, 0.7772], ["Y", 0.4985, 0.3429, 0.9323], ["Y", 0.8343, 0.3087, 0.9356], ["O", 0.6365, 0.3496, 0.6651], ["O", 0.8106, 0.2057, 0.7136], ["O", 0.3456, 0.0995, 0.7745], ["Zr", 0.9906, 0.6614, 0.9313], ["Y", 0.6869, 0.4555, 0.7558], ["O", 0.2609, 0.6803, 0.7183], ["O", 0.583, 0.456, 0.8852], ["O", 0.8678, 0.1596, 0.9583], ["O", 0.8354, 0.1452, 0.6605], ["O", 0.2083, 0.8674, 0.6658], ["Zr", 0.978, 0.0186, 0.7493], ["O", 0.6638, 0.8443, 0.8991], ["O", 0.9123, 0.5168, 0.7463], ["O", 0.9902, 0.5067, 0.9591], ["Zr", 0.2774, 0.5139, 0.6974], ["O", 0.3318, 0.1813, 0.6689], ["O", 0.9323, 0.1657, 0.7693], ["O", 0.0761, 0.4014, 0.7199], ["Zr", 0.5076, 0.8303, 0.9329], ["O", 0.6664, 0.0078, 0.841], ["Zr", 0.0133, 0.8732, 0.8705], ["O", 0.4415, 0.9173, 0.899], ["O", 0.6806, 0.5724, 0.7149], ["O", 0.9921, 0.7578, 0.8345], ["O", 0.3309, 0.1567, 0.9578], ["Zr", 0.292, 0.7539, 0.8699], ["O", 0.5141, 0.4446, 0.7843], ["O", 0.6901, 0.254, 0.7618], ["Y", 0.2736, 0.4874, 0.9337], ["O", 0.8661, 0.9076, 0.8453], ["Zr", 0.7026, 0.0087, 0.6929], ["O", 0.1831, 0.0379, 0.8515], ["O", 0.4767, 0.5033, 0.9561], ["O", 0.9964, 0.9846, 0.96], ["O", 0.4167, 0.6963, 0.84], ["Zr", 0.8944, 0.3243, 0.7516], ["Zr", 0.6658, 0.4448, 0.8439], ["O", 0.5352, 0.963, 0.719], ["O", 0.2525, 0.4213, 0.7877], ["O", 0.5186, 0.2514, 0.841], ["O", 0.2894, 0.9496, 0.7205], ["Y", 0.7978, 0.762, 0.8081], ["O", 0.01, 0.9801, 0.666], ["O", 0.7745, 0.188, 0.8888], ["O", 0.9154, 0.4906, 0.9033], ["O", 0.2914, 0.3155, 0.9104], ["O", 0.1515, 0.1278, 0.7262], ["O", 0.1638, 0.3365, 0.9656], ["O", 0.3519, 0.6849, 0.9591], ["Zr", 0.1726, 0.0144, 0.6911], ["O", 0.1532, 0.3627, 0.6657], ["O", 0.3643, 0.4318, 0.8455], ["O", 0.6541, 0.835, 0.9606], ["Y", 0.3366, 0.2467, 0.8682], ["O", 0.1562, 0.8055, 0.8951], ["Zr", 0.9626, 0.3284, 0.6819], ["Zr", 0.5189, 0.3907, 0.6906], ["Y", 0.5503, 0.1002, 0.8681], ["O", 0.4818, 0.9547, 0.7793], ["O", 0.8449, 0.6709, 0.9583], ["Y", 0.319, 0.9835, 0.931], ["O", 0.834, 0.4228, 0.8456], ["O", 0.8398, 0.6751, 0.662], ["O", 0.9618, 0.0134, 0.8981], ["O", 0.342, 0.6788, 0.6654], ["O", 0.9759, 0.4906, 0.6636], ["O", 0.3743, 0.912, 0.8403], ["O", 0.3696, 0.4338, 0.7201], ["Y", 0.0724, 0.1742, 0.9343], ["Zr", 0.8088, 0.764, 0.6942], ["O", 0.9906, 0.4064, 0.7944], ["Zr", 0.5201, 0.8746, 0.8133], ["Zr", 0.8254, 0.0381, 0.8697], ["O", 0.0547, 0.3512, 0.9087], ["O", 0.4354, 0.1616, 0.8996]]}, "definitions": "The barrier for holes is the channel's valence edge less the insulator's, and that for electrons is the insulator's conduction edge less the channel's. By our own rule, the glass's valence edge passes over one filled level for every 20 anions, which in oxides usually puts it 0.2 to 0.7 eV under the highest, and with nitrogen can put it further. Its conduction edge passes over up to as many empty levels that are spread over fewer than ten atoms.", "notes_on_the_results": {"known_limit": "Against 12 measured cases on GaN and SiC, ten of this method's conduction edges were within about 0.8 eV, as often high as low. MgO's was about 3 eV too low, and that of an oxide of Al and Ti 1.5 eV too high. So a change in the barrier for electrons between insulators was no better than predicting none. "}, "run_times": ["r²SCAN and HSE06 on the channel's crystal (4 atoms): 11 s on 16 vCPUs (Intel Xeon).", "melt, quench and vibrations of the glass with PET-MAD, 6 runs (98 atoms): 1,517 to 1,562 s each on 4 vCPUs (AMD EPYC).", "r²SCAN relaxation of the glass in the DFT code, 6 runs (98 atoms): 111 to 409 s each on 16 vCPUs (AMD EPYC).", "levels of the glass in the DFT code, once with HSE06 and twice with dielectric-dependent PBE0, 6 runs (98 atoms): 197 to 481 s each on 16 vCPUs (AMD EPYC, Intel Xeon).", "melt and quench of the insulator on the channel with PET-MAD, 10 runs (275 atoms): 709 to 1,829 s each on 16 vCPUs (AMD EPYC, Intel Xeon).", "r²SCAN relaxation of the stack in the DFT code, 10 runs (365 atoms): 313 to 678 s each on 16 vCPUs (AMD EPYC, Intel Xeon)."]}